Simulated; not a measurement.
{"formula": "Ba2Ir2Sn", "space_group": "C2/c", "property": "orbital make-up of the electronic states", "method": {"name": "r²SCAN, with Löwdin's projections of the states", "program": "our DFT code", "known_error": "In our tests on 61 crystals, our DFT code and VASP agreed within 0.05 eV on a centre and 1 point on a share nine times in ten, but another choice of orbitals often changes a share by 10 to 60% of itself, and typically moves a centre by 0.1 eV, or by 0.3 for an early metal's d and 0.7 for a metal's p."}, "notes": ["Our DFT code projects the states on free atoms' orbitals, made orthogonal by Löwdin's method, and our own script averages over energy, so counts and shares are approximate.", "A shell's centre is the mean energy of the middle 80% of its filled states, over all its element's atoms, and its marks are the means around their 10% and 90% points. Its count includes its share of the bonds, so a formally empty shell has one too.", "Energies are from the Fermi level, and states are counted down to −12 eV, or −17 for Ba 5p, Sn 5s and Sn 5p. A shell may have gaps between its marks, so its centre is a mean and needn't be a level. Weight in a distant band can pull a mark far out, and the centre too.", "Densities of states are of both spins, and are converged to about 5%, except beside narrow peaks and in dips. Those at the Fermi level are averaged over about 0.1 eV, so beside a steep edge they take in its tail.", "The rest of the states lies in shells that aren't named, such as most elements' outer s, or in no orbital, as between the atoms. Most metals' empty p shells aren't projected on, so their neighbours' counts and shares take in part of that weight.", "The empty d shell of Ba is projected on for the shares, and not for the counts.", "The d shell of Ba is wide enough to take in part of the neighbours' states, so its weight at the Fermi level can be too high.", "These states are calculated without spin–orbit coupling, which would split Ba 5p, Ir 5d and Sn 5p."], "values": {"filled_shells": {"Ba 5p": {"electrons_per_atom": 6.0, "centre_eV": -13.58, "lower_mark_eV": -14.1, "upper_mark_eV": -12.9}, "Ir 5d": {"electrons_per_atom": 8.4, "centre_eV": -2.25, "lower_mark_eV": -3.7, "upper_mark_eV": -0.9}, "Sn 5s": {"electrons_per_atom": 1.6, "centre_eV": -7.59, "lower_mark_eV": -8.3, "upper_mark_eV": -3.4}, "Sn 5p": {"electrons_per_atom": 3.2, "centre_eV": -2.71, "lower_mark_eV": -5.6, "upper_mark_eV": -0.5}}, "states_at_the_fermi_level_per_eV_per_atom": 0.21, "mean_states_per_eV_per_atom_in_ranges_from_the_fermi_level": {"−1.5 to 0 eV": 0.75, "−0.3 to 0 eV": 0.31, "0 to 0.3 eV": 0.44, "0 to 1.5 eV": 0.62}, "shares_at_the_fermi_level_percent": {"Ir 5d": 42, "Ba 5d": 27, "Sn 5p": 19, "Sn 5s": 1, "the rest": 11}, "states_at_the_fermi_level_per_eV_per_atom_of_its_element": {"Ba 5d": 0.14, "Ir 5d": 0.22, "Sn 5s": 0.01, "Sn 5p": 0.2}}, "structure": {"cell": {"a": 10.336, "b": 6.524, "c": 8.2, "beta": 101.9}, "sites": [["Ba", "8f", 0.144, 0.1331, 0.1384], ["Ir", "8f", 0.1463, 0.3461, 0.5071], ["Sn", "4e", 0, 0.583, 0.25]], "relaxed_in": "r²SCAN", "starting_structure": "a calculated one from the Alexandria database"}, "ground_state": {"method": "r²SCAN", "program": "our DFT code", "energy_above_hull_meV_per_atom": 98, "magnetic_order": "none"}, "notes_on_the_results": {"notes": ["Within 1.5 eV of the Fermi level the density of states, per eV and atom and averaged over about 0.1 eV, is highest (1.94) at the lower end of that range. Within 1.5 eV of the Fermi level it is lowest (0.18) at −0.05 eV.", "The remaining notes are on the crystal's structure and ground state.", "Spin–orbit coupling takes the ground state's density of states at the Fermi level from 0.21 to 0.15 per eV per atom."]}, "run_times": {"this_property": ["Our DFT code, r²SCAN single point with density of states, 2 runs (10 atoms, 245 k-points, 1,152-point k-mesh for the density of states): 43 to 49 s each on 16 vCPUs (AMD EPYC).", "Of these, the runs added for the analysis of the shells (methods run: r²SCAN) used 11 vCPU-minutes.", "Of these, the runs added for the analysis of the Fermi level (methods run: r²SCAN) used 13 vCPU-minutes.", "A calculation may also rest on runs that weren't added for it."]}}